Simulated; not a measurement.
{"formula": "Sr2ZnWO6", "space_group": "P2_1/c", "property": "doping limits", "method": {"name": "r²SCAN supercells of the charged native defects, at one k-point, corrected for their size, and set against HSE06's band edges", "program": "VASP 6.6.1, with our DFT code for the band edges and the permittivity, and pydefect 0.10.1 for the correction", "known_error": "Where two crystals' limits differed by 0.75 eV or more, the one with the lower value had reached the higher measured carrier density in 26 of 26 p-type pairs, mostly against three oxides, and 36 of 47 n-type ones, and in wide gaps the limits can be too hopeful by 0.7 eV or more."}, "notes": ["The limits are from vacancies of Sr, Zn, W and O; the vacancy of a whole WO₆ ion; interstitial Sr, Zn, W and O; the antisites O on Sr, O on Zn, O on W, Sr on O, Zn on O, W on O, W on Sr, W on Zn, Sr on W and Zn on W. Net charges are in brackets, with any spin. With its electrons paired, each is taken at its usual charges, or, if it has none, at growing charges of both signs, up to one that is too great for it, and beyond 4 only as far as its ions' full charges lead. Unpaired electrons are tried where one of those states has a level for them. A listed state needn't be the defect's stable one anywhere in the gap, and at a high charge may include carriers that the host traps beside it. No molecular ion was calculated as an interstitial. The supercell has 80 atoms, and its images lie 11.2 Å apart. There, at one mean-value k-point, away from Γ, VASP relaxed 139 defect structures with PBEsol, and then, with r²SCAN, each defect's best at each charge that it held. A relaxation stops, often at its first step in the second functional, once it is predicted to gain under 4 meV more in the first or 8 meV in the second, and that gain is counted. One that runs out of steps may have up to 50 meV left. The size correction (after Kumagai and Oba) uses a static permittivity of 25 to 32 by axis.", "A limit is the Fermi level at which the first of these native defects costs nothing, and says nothing of whether a dopant dissolves or is shallow.", "The remaining notes are on the crystal's structure and ground state.", "In a wide-gap oxide of Ti, V, Nb, Ta, Mo or W, the gap in r²SCAN is typically 0 to 15% below the measured edge of absorption, by our tests.", "With spin–orbit coupling a gap in r²SCAN is usually too narrow, so it needn't be nearer the real one than the gap without."], "caution": "Some of these results are doubtful; see the notes after them.", "values": {"host_band_gap_eV": 4.58, "p_type_limit_above_valence_band_eV": 1.75, "n_type_limit_below_conduction_band_eV": 0.51, "growth_for_these_limits": "the best for each doping", "are_only_lower_bounds": true}, "structure": {"cell": {"a": 5.627, "b": 5.607, "c": 9.713, "beta": 125.35}, "sites": [["Sr", "4e", 0.2524, 0.017, 0.7495], ["Zn", "2a", 0, 0, 0], ["W", "2d", 0.5, 0, 0.5], ["O", "4e", 0.2077, 0.0063, 0.2609], ["O", "4e", 0.2666, 0.7173, 0.0273], ["O", "4e", 0.3125, 0.2373, 0.0279]], "relaxed_in": "r²SCAN", "starting_structure": "a measured one from the Crystallography Open Database"}, "ground_state": {"method": "r²SCAN", "program": "our DFT code", "energy_above_hull_meV_per_atom": 0, "magnetic_order": "none"}, "notes_on_the_results": {"notes": ["The perfect crystal gains by a distortion that a defect or a carrier set off in another calculation, so it is probably unstable at 0 K, and these numbers are for the undistorted form.", "Aligned by the mean electrostatic potential, HSE06's valence-band top lies 0.88 eV below r²SCAN's, and its conduction-band bottom 0.37 eV above r²SCAN's, whose gap is 3.32 eV with the supercell's settings. These values leave out spin–orbit coupling, which narrows the ground state's gap by 0.10 eV. HSE06 can make a gap this wide too narrow, and both limits too hopeful. In our tests the limits were up to 0.7 eV too hopeful in main-group oxides and nitrides, and the gaps fell shortest in salts, while those of titanates and a tantalate were about right. The chemical potentials are bounded by the crystal's competing phases, calculated in our DFT code with r²SCAN at 0 K, and by O₂ at 1000 K and 1 bar, with free energies from CODATA and the NIST-JANAF tables. Any lower form of its own formula is ignored.", "p-type limit: 1.75 eV, counted from the valence-band top into the gap. With the Fermi level there, W on Zn (4+) costs nothing. This is in the growth that favours p-type doping most, with chemical potentials, counted from the elements at 0 K, of −5.02 eV for Sr, −2.17 eV for Zn, −8.28 eV for W and −1.10 eV for O, in equilibrium with O₂ gas at 1000 K and 1 bar, solid ZnO from the Materials Project and solid Sr₃WO₆ from the Materials Project.", "In that growth, with the Fermi level at the valence-band top, the formation energies, in the order in which the donors would pin it, are −7.01 eV for W on Zn (4+), −2.58 eV for the O vacancy (2+), −3.47 eV for W on Zn (3+, spin 1/2), −6.07 eV for the WO₆ vacancy (6+), −3.31 eV for Zn on O (4+), −4.02 eV for the WO₆ vacancy (5+, spin 1/2), −3.69 eV for W on O (8+), −1.67 eV for W on Sr (4+), −1.48 eV for Sr on O (4+), −2.38 eV for W on O (7+, spin 1/2), 0.17 eV for W on O (6+), 0.84 eV for W on Sr (3+, spin 1/2), 2.17 eV for W on O (5+, spin 1/2), 2.17 eV for Sr on O (3+, spin 1/2), 0.97 eV for the O vacancy (+, spin 1/2), 2.02 eV for Zn on O (2+), 4.45 eV for W on O (4+), 3.09 eV for O on Zn (2+), 7.54 eV for W on O (3+, spin 1/2), 6.03 eV for Sr on O (2+), 3.79 eV for O on Zn (+, spin 1/2), 4.02 eV for O on Sr (+, spin 1/2), 10.60 eV for O on W (2+), 10.88 eV for W on O (2+), 7.20 eV for O on W (+, spin 3/2) and 14.45 eV for W on O (+, spin 1/2). Where a defect costs more at a greater charge, by these energies it never takes that charge with the Fermi level in the gap. For interstitial Sr (2+), interstitial Zn (2+), interstitial W (6+), a lower form of Sr on O (2+), a lower form of Sr on O (4+), a lower form of Zn on O (4+), Zn on O (3+), a lower form of W on O (8+) and a lower form of W on O (7+, spin 1/2) there is only a rough estimate from PBEsol, by which each would pin the Fermi level later. W on Zn (4+) has 6 O at 1.93 Å, where Zn had 6 O at 2.09 Å.", "n-type limit: 0.51 eV, counted from the conduction-band bottom into the gap. With the Fermi level there, the Zn vacancy (2−) costs nothing. This is in the growth that favours n-type doping most, with chemical potentials, counted from the elements at 0 K, of −3.21 eV for Sr, 0.00 eV for Zn, −0.73 eV for W and −3.32 eV for O, in equilibrium with elemental Zn, solid Sr₇W₄O₁₉ from the Materials Project and solid Sr₂WO₅ from our own calculations.", "In that growth, with the Fermi level at the conduction-band bottom, the formation energies, in the order in which the acceptors would pin it, are −1.01 eV for the Zn vacancy (2−), −0.83 eV for the Sr vacancy (2−), −0.79 eV for Zn on W (4−), 0.62 eV for O on Sr (4−), 1.73 eV for the W vacancy (6−), 1.19 eV for Zn on W (3−, spin 1/2), 1.32 eV for interstitial O (2−), 2.07 eV for O on Sr (3−, spin 1/2), 3.46 eV for the W vacancy (5−, spin 1/2), 2.89 eV for Sr on W (4−), 2.36 eV for O on Zn (3−, spin 1/2), 7.11 eV for O on W (6−), 4.88 eV for O on Zn (4−), 8.03 eV for O on W (5−, spin 1/2), 4.92 eV for Sr on W (3−, spin 1/2), 3.56 eV for O on Zn (2−), 3.66 eV for O on Sr (2−), 9.39 eV for O on W (4−), 5.53 eV for Zn on O (2−), 3.04 eV for interstitial O (−, spin 1/2), 10.79 eV for O on W (3−, spin 1/2), 8.83 eV for W on O (2−), 5.39 eV for Zn on O (−, spin 1/2), 13.05 eV for O on W (2−, spin 1), 6.79 eV for O on Zn (−, spin 1/2), 7.96 eV for O on Sr (−, spin 1/2), 9.03 eV for W on O (−, spin 1/2) and 15.48 eV for O on W (−, spin 3/2). Where a defect costs more at a greater charge, by these energies it never takes that charge with the Fermi level in the gap. Around the Zn vacancy (2−), its 6 nearest O (at first 2.09 Å away) move about 0.1 Å outwards.", "O on Sr (2+), O on Zn (4+), O on Zn (3+), O on W (4+) and O on W (3+) are left out, since each doesn't hold that charge here, and takes electrons from the valence band or from distant atoms. O on W (8−), O on W (7−), Sr on O (2−), Sr on O (−), Zn on O (4−), Zn on O (3−), W on O (4−) and W on O (3−) are left out, since each doesn't hold that charge here, and gives electrons to the conduction band or to distant atoms. Whether a defect holds a charge was tested only in PBEsol or r²SCAN, so a state that is left out might be held with the Fermi level between r²SCAN's band edge and HSE06's. A hole or an electron in a wide orbital that is made of a band's own states is taken to move with that band's edge from r²SCAN to HSE06. The formation energies above include that change, which is 3.54 eV for O on W (2+) and 0.88 eV for O on Sr (−, spin 1/2).", "A self-trapped electron in the perfect crystal, which isn't counted here, costs nothing with the Fermi level 0.57 eV below the conduction-band bottom, so by this method it pins the Fermi level there first."]}, "run_times": {"this_property": ["Our DFT code, r²SCAN single point (20 atoms, 36 k-points): 8 s on 4 vCPUs (AMD EPYC 9R45).", "Our DFT code, HSE06 single point with band energies (20 atoms, 24 k-points, bands at 6 k-points): 1.9 min on 16 vCPUs (AMD EPYC).", "Our DFT code, r²SCAN single point with band energies (20 atoms, 80 k-points, bands at 4 k-points): 14 s on 4 vCPUs (AMD EPYC).", "Our DFT code, r²SCAN DFPT Γ-point phonons, permittivity and Born charges with their ground state (20 atoms, 36 k-points, further k-points of its own for the field's response): 29 s on 16 vCPUs (AMD EPYC).", "pydefect, finite-size charge corrections, 197 runs: 1 to 4 s each on 4 vCPUs, summing to 7.0 min.", "Its runs, timed or not, include those on the perfect crystal, and any on an element, but not those behind its hull of competing phases."]}}